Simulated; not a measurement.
{"formula": "Ti2Mn4Ga3", "space_group": "C2/m", "property": "altermagnetism and spin splitting", "method": {"name": "r²SCAN", "program": "dft", "known_error": "Its classing of a given order agreed with a second analysis for all 137 antiferromagnets in our tests, so it is as sure as the calculated order and structure."}, "notes": ["These values belong to the calculated collinear order, which may well not be the real one, and another order would have others.", "The remaining notes are on the crystal's structure and ground state.", "r²SCAN can give a metal moments that are too large, or that the real one lacks, and can choose the wrong order.", "r²SCAN's large moments on Mn made several metals' volumes over 5% too large in our tests."], "values": {"is_altermagnet": false, "largest_spin_moment_within_a_sphere_μB": 3.5}, "structure": {"cell": {"a": 9.517, "b": 3.582, "c": 8.267, "beta": 107.3}, "sites": [["Ti", "4i", 0.3286, 0, 0.7818], ["Mn", "4i", 0.0107, 0, 0.336], ["Mn", "4i", 0.339, 0, 0.1139], ["Ga", "2a", 0, 0, 0], ["Ga", "4i", 0.3408, 0, 0.4419]], "relaxed_in": "r²SCAN", "starting_structure": "a calculated one from the Alexandria database"}, "ground_state": {"method": "r²SCAN", "program": "dft", "energy_above_hull_meV_per_atom": 47, "magnetic_order": "antiferromagnetic"}, "notes_on_the_results": {"notes": ["In the calculated order, spins are opposed in all of the Mn1–Mn2 pairs at 2.73 Å and in all of the Mn1–Mn1 pairs at 2.78 Å. An element's sites are numbered as they come in the structure. The real crystal's pattern can be another.", "It isn't an altermagnet, since a translation takes one spin's atoms to the other's, which makes the two spins' bands the same at every k-point. None of the orders that were searched is one."]}}